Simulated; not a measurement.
{"formula": "Sc2InIrO8", "space_group": "Cmmm", "property": "orbital make-up of the electronic states", "method": {"name": "r²SCAN, with Löwdin's projections of the states", "program": "our DFT code", "known_error": "In our tests on 61 crystals, our DFT code and VASP agreed within 0.05 eV on a centre and 1 point on a share nine times in ten, but another choice of orbitals often changes a share by 10 to 60% of itself, and typically moves a centre by 0.1 eV, or by 0.3 for an early metal's d and 0.7 for a metal's p."}, "notes": ["Our DFT code projects the states on free atoms' orbitals, made orthogonal by Löwdin's method, and our own script averages over energy, so counts and shares are approximate.", "A shell's centre is the mean energy of the middle 80% of its filled states, over all its element's atoms, and its marks are the means around their 10% and 90% points. Its count includes its share of the bonds, so a formally empty shell has one too.", "What a shell has below the lowest energy that is counted, as in the 2s bands of N, O and F, is left out, so its count can be short.", "Energies are from the Fermi level, and states are counted down to −12 eV, or −17 for In 5s. A shell may have gaps between its marks, so its centre is a mean and needn't be a level. Weight in a distant band can pull a mark far out, and the centre too.", "Densities of states are of both spins, and are converged to about 5%, except beside narrow peaks and in dips. Those at the Fermi level are averaged over about 0.1 eV, so beside a steep edge they take in its tail.", "The rest of the states lies in shells that aren't named, such as most elements' outer s, or in no orbital, as between the atoms. Most metals' empty p shells aren't projected on, so their neighbours' counts and shares take in part of that weight.", "The d shell of Sc is wide enough to take in part of the neighbours' states, so its weight in the filled states and at the Fermi level can be too high.", "These states are calculated without spin–orbit coupling, which would split In 5p and Ir 5d.", "The remaining notes are on the crystal's structure and ground state.", "Without a U, r²SCAN can turn an insulating oxide or halide with moments into a metal.", "The magnetic orders were compared without spin–orbit coupling, which is strong on Ir, and can change which is lowest.", "r²SCAN can give a metal moments that are too large, or that the real one lacks, and can choose the wrong order."], "caution": "The crystal's structure or ground state is in some doubt; see the notes after the results.", "structure": {"cell": {"a": 6.609, "b": 6.791, "c": 6.448}, "sites": [["Sc", "4k", 0, 0, 0.2452], ["In", "2b", 0.5, 0, 0], ["Ir", "2c", 0.5, 0, 0.5], ["O", "4g", 0.1928, 0, 0], ["O", "4h", 0.2137, 0, 0.5], ["O", "8n", 0, 0.3088, 0.2858]], "relaxed_in": "r²SCAN", "starting_structure": "a calculated one from the Alexandria database"}, "values": {"filled_shells": {"Sc 3d": {"electrons_per_atom": 1.1, "centre_eV": -3.01, "lower_mark_eV": -5.9, "upper_mark_eV": -1.4}, "In 5s": {"electrons_per_atom": 0.5, "centre_eV": -5.04, "lower_mark_eV": -7.0, "upper_mark_eV": -2.6}, "In 5p": {"electrons_per_atom": 0.6, "centre_eV": -3.64, "lower_mark_eV": -6.3, "upper_mark_eV": -1.9}, "Ir 5d": {"electrons_per_atom": 5.8, "centre_eV": -5.71, "lower_mark_eV": -7.1, "upper_mark_eV": -1.1}, "O 2p": {"electrons_per_atom": 4.8, "centre_eV": -2.83, "lower_mark_eV": -6.1, "upper_mark_eV": -1.1}}, "states_at_the_fermi_level_per_eV_per_atom": 0.16, "mean_states_per_eV_per_atom_in_ranges_from_the_fermi_level": {"−1.5 to 0 eV": 0.52, "−0.3 to 0 eV": 0.2, "0 to 0.3 eV": 0.3, "0 to 1.5 eV": 0.22}, "shares_at_the_fermi_level_percent": {"O 2p": 64, "Ir 5d": 31, "Sc 3d": 2, "the rest": 2}, "states_at_the_fermi_level_per_eV_per_atom_of_its_element": {"Sc 3d": 0.024, "In 5s": 0.004, "In 5p": 0.006, "Ir 5d": 0.61, "O 2p": 0.16}}, "ground_state": {"method": "r²SCAN", "program": "our DFT code", "energy_above_hull_meV_per_atom": 93, "magnetic_order": "ferromagnetic", "kind_of_order_is_decided_in_this_method": false}, "notes_on_the_results": {"notes": ["Within 1.5 eV of the Fermi level the density of states, per eV and atom and averaged over about 0.1 eV, is highest (1.14) at the lower end of that range. Within 1.5 eV of the Fermi level it is lowest (0.000) at the upper end of that range.", "The remaining notes are on the crystal's structure and ground state.", "The magnetic order is undecided, since the lowest states are too close to rank with confidence.", "Spin–orbit coupling takes the ground state's density of states at the Fermi level from 0.16 to 0.22 per eV per atom."]}, "run_times": {"this_property": ["Our DFT code, r²SCAN single point with density of states (12 atoms, 384 k-points, 1,960-point k-mesh for the density of states, spin-polarised): 49 s on 16 vCPUs (AMD EPYC)."]}}